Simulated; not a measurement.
{"formula": "HfTa2N4", "space_group": "Cmcm", "property": "optical response and colour of a metal", "method": {"name": "r²SCAN", "program": "dft", "known_error": "In our tests on 21 metals, its reflectance near 633 nm missed the measured one by 4 percentage points in the median, but by 19 to 28 in copper, TiN and AuAl₂, and in an earlier test by 38 in VN."}, "notes": ["The spectrum is that of independent particles, without local fields or spin–orbit coupling. The free electrons' damping isn't calculated, but taken as 0.1 eV. The transitions between bands are smeared by 0.1 eV, and their lifetimes, which would smooth peaks and dips, are left out.", "A reflectance is a flat surface's at normal incidence, and the colour is that of its mirror reflection in daylight. They and ε are means over polarisations. The film is free-standing and has that mean ε, and the sunlight is AM1.5G. The sphere is far smaller than the wavelength, and a value for a range is a mean over photon energy. The dip is the lowest clear local minimum from 390 to 750 nm, and its place is only rough.", "The lowest plasmon is taken as the first energy at which ε₁ rises through zero with an ε₂ under 2, or under 5 if that zero is sharp. The strongest peak of energy loss can lie far higher. Over 8 eV ε₁ often grazes zero, so the plasmon can be many eV wide, and another zero could have counted. Its energy hasn't been tested against measurement."], "structure": {"cell": {"a": 3.015, "b": 10.073, "c": 10.223}, "sites": [["Hf", "4c", 0, 0.1259, 0.25], ["Ta", "8f", 0, 0.3718, 0.0729], ["N", "4a", 0, 0, 0], ["N", "4c", 0, 0.4691, 0.25], ["N", "8f", 0, 0.2745, 0.6195]], "relaxed_in": "r²SCAN", "starting_structure": "a calculated one from the Alexandria database"}, "values": {"unscreened_plasma_energy_of_free_electrons_eV": 3.46, "least_unscreened_plasma_energy_over_polarisations_eV": 2.63, "polarisation_of_plasmon_and_onset": "along a", "lowest_plasmon_eV": 16.72, "interband_onset_eV": null, "reflectance_percent": {"450 nm": 22, "550 nm": 31, "633 nm": 39, "650 nm": 40}, "permittivity_at_633_nm": {"ε1": 0.84, "ε2": 7.7}, "dip_in_reflectance": {"wavelength_nm": 460, "reflectance_percent": 22}, "interband_ε2": {"0.5 eV": 27, "0.75 eV": 15, "1 eV": 12, "1.25 eV": 14, "1.5 eV": 14, "2 eV": 7.1, "3 eV": 3.5, "5 eV": 7.9}, "colour_CIELAB": {"L*": 63, "a*": 5, "b*": 14, "C*": 15}, "sunlight_absorbed_by_an_opaque_piece_percent": 58, "daylight_through_a_10_nm_film_percent": 55, "width_of_hyperbolic_range_eV": 0.0, "absorption_of_a_small_sphere_in_water_um2_per_um3": {"400 to 700 nm": 15, "700 to 1350 nm": 9.4}, "mean_interband_ε2_from_800_to_2500_nm": 15}, "ground_state": {"method": "r²SCAN", "program": "dft", "energy_above_hull_meV_per_atom": 59, "magnetic_order": "none"}, "notes_on_the_results": {"notes": ["The DFT code found the electrons' ground state again for the spectrum, with its own PAW datasets, at the structure that an earlier build had relaxed. The spectrum's ε₁ includes, at each photon energy, the part from the empty bands above those that are summed, and from the atoms' cores where their datasets allow that.", "The free electrons' plasma energy is 3.46 eV (4.3 along a, 2.6 along b and 3.2 along c). The plasmon is given for light polarised along a, where the crystal conducts best. That polarisation's ε₁ first rises through zero at 1.15 eV, but with an ε₂ of 20 that is too damped to count as a plasmon. The lowest zero that is sharp, or has little loss, is the plasmon at 16.72 eV.", "Up to 8 eV, the mean ε₂ of the transitions between bands has a local peak of 10 at 4.3 eV. For light polarised along a, the ε₂ of the transitions between bands is already over 1 at 0.3 eV, the lowest energy that is looked at, so no onset is given. A clear window, in which it stays under 1 just above the plasmon, is looked for only where the plasmon lies under 5 eV.", "At 633 nm, by axis, ε is −4.7 + 8.2i along a, 2.3 + 11i along b and 4.9 + 3.6i along c. Depending on the polarisation, it reflects 54% along a, 41% along b and 20% along c, a contrast of 34 points.", "Between 0.5 and 5 eV, a small sphere of it in water absorbs with its most prominent peak at 2.16 eV, where its cross-section for each volume is 22 μm² per μm³ and ε is −2.0 + 4.8i for the polarisation that absorbs most. By 5 eV that cross-section has risen further, to 33. The sphere's plasmon needs ε₁ near −3.5 and a small ε₂.", "From 0.64 eV to 2.28 eV, ε₁ is negative for one polarisation and positive for another. But to count as hyperbolic it has to be larger in size than ε₂ in both, and no such range is 0.05 eV wide. Within that stretch it comes nearest at 1.00 eV, where ε is −3.9 + 18i along a, 11 + 14i along b and −8.1 + 9.0i along c."]}, "run_times": {"this_property": ["r²SCAN single point with independent-particle optics (14 atoms, 450 k-points, 84 empty bands, k·p interpolation between 225 of the k-points): 89 s on 16 vCPUs (Intel Xeon)."]}}